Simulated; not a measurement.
{"formula": "K2Cu3CdF12", "space_group": "R-3m", "property": "magnetic ground state among collinear orders", "method": {"name": "r²SCAN", "program": "dft", "known_error": "On oxides and halides that come out as metals without a U in our tests, it told rightly whether a magnet has a net moment or is an antiferromagnet in 25 of 44, and gave moments to 32 of 38 that have no magnetic order. Its competing phases and elements may have used any of our builds. Put on one zero, their energies agreed within 0.13 meV per atom in nine of ten, but about one magnetic run in fifty ended in another state."}, "notes": ["The moments are spins alone, and a site's is that within a sphere whose radius is about 0.4 of its atom's shortest bond.", "A label such as F1 counts that element's sites, in the structure's order.", "The polarisation is averaged over about 0.1 eV.", "Without a U, r²SCAN can turn an insulating oxide or halide with moments into a metal.", "r²SCAN can give a metal moments that are too large, or that the real one lacks, and can choose the wrong order."], "caution": "Some of these results are doubtful; see the notes after them.", "values": {"magnetic_order": "ferrimagnetic", "kind_of_order_is_decided_in_this_method": false, "net_moment_μB_per_formula_unit": 1.44, "magnetisation_T": 0.065, "site_moments_μB": {"Cu": [1.03, -1.06], "F1": [0.13, 0.0], "F2": [0.1, -0.1]}, "spin_polarisation_at_fermi_level_percent": 51, "list_of_orders": [{"order": "spins opposed in 2/3 of the Cu–Cu pairs at 3.65 Å, 1/3 at 6.02 Å and 2/3 at 6.32 Å", "energy_meV_per_magnetic_atom": -28}, {"order": "the ground state's order (spins opposed in 2/3 of the Cu–Cu pairs at 3.65 Å, 2/3 at 6.02 Å and 2/3 at 6.32 Å)", "energy_meV_per_magnetic_atom": -28}, {"order": "spins opposed in 2/3 of the Cu–Cu pairs at 3.65 Å, 2/3 at 6.02 Å and 1/3 at 6.32 Å", "energy_meV_per_magnetic_atom": -15.5}, {"order": "spins opposed in 2/3 of the Cu–Cu pairs at 3.65 Å, 1/3 at 6.02 Å and 1/3 at 6.32 Å", "energy_meV_per_magnetic_atom": -15.5}, {"order": "parallel spins", "energy_meV_per_magnetic_atom": 0}]}, "structure": {"cell": {"a": 7.307, "c": 16.87}, "sites": [["K", "6c", 0, 0, 0.3788], ["Cu", "9d", 0.5, 0, 0.5], ["Cd", "3a", 0, 0, 0], ["F", "18h", 0.1289, 0.8711, 0.1669], ["F", "18h", 0.1627, 0.8373, 0.9446]], "relaxed_in": "r²SCAN", "starting_structure": "a calculated one from the Alexandria database"}, "ground_state": {"method": "r²SCAN", "program": "dft", "energy_above_hull_meV_per_atom": 12}, "notes_on_the_results": {"notes": ["By their coarse meshes of k-points, the list's energies can be several meV off.", "The magnetic order is undecided, since the lowest states are too close to rank with confidence. One of them has opposed spins and no net moment, and the values are for another. Spins are opposed in 2/3 of the Cu–Cu pairs at 3.65 Å. The pairs that F bridges at over 140° are Cu–F–Cu at 3.65 Å (145°), 2/3 opposed.", "This is the lowest state found from eight collinear starts. The list's distances and energies, per Cu, are from rougher runs with fewer k-points, on the structure relaxed from parallel spins. With the two compared states relaxed and with the full k-points, this state lies 33 meV per Cu below parallel spins. The list leaves out further states, from −3.6 up.", "By our own fit to the orders' energies, the Cu–Cu pairs at 3.65 Å favour opposed spins, yet this order has 1/3 of them parallel. So a non-collinear order, which this search leaves out, is likely to be lower on the undistorted crystal, although this order's distortion can make up for that.", "In its magnetic order, a distortion strains the crystal by up to 1.3% and shifts atoms by up to 0.08 Å, which is averaged out in the structure that is given. Before that averaging, 2/3 of Cu has 6 F (2 at 1.88, 2 at 1.89 and 2 at 1.94 Å) and 1/3 has 6 F (2 at 1.87 and 4 at 1.91 Å).", "The ground state's Fermi level lies about 0.5 eV above a gap of about 0.4 eV, with 1 electron between them for every 18 atoms. It isn't a half-metal: the majority spin has a gap of 0.87 eV, but the Fermi level lies 0.06 eV above it."]}}